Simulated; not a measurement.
{"formula": "BaScCr2O8", "space_group": "P-3m1", "property": "band gap", "method": {"name": "HSE06, without phonons or spin–orbit coupling", "program": "The DFT code, with its own PAW data", "known_error": "In our tests on 44 magnetic insulators of 3d metals, HSE06 missed the measured gap, mostly an edge of absorption, by 0.7 eV on average, and was usually too wide."}, "notes": ["HSE06 can hold up moments and open a false gap in a compound that is really a metal, as many with one d electron or a mixed valence are.", "The remaining notes are on the crystal's structure and ground state.", "r²SCAN+U can choose the wrong magnetic order, or give one to a crystal that really has none."], "caution": "The crystal's structure or ground state is in some doubt; see the notes after the results.", "structure": {"cell": {"a": 5.515, "c": 7.306}, "sites": [["Ba", "1a", 0, 0, 0], ["Sc", "1b", 0, 0, 0.5], ["Cr", "2d", "1/3", "2/3", 0.2452], ["O", "2d", "1/3", "2/3", 0.0222], ["O", "6i", 0.1674, 0.8326, 0.3179]], "relaxed_in": "r²SCAN+U (U = 1 eV on Cr)", "starting_structure": "a calculated one from the Alexandria database"}, "values": {"band_gap_eV": 0.31, "gap_type": null, "least_direct_gap_eV": null, "sizes_of_the_largest_moments_within_atomic_spheres_μB": {"Cr": 0.77}}, "ground_state": {"method": "r²SCAN+U", "program": "dft", "energy_above_hull_meV_per_atom": 70, "band_gap_eV": 0.0, "magnetic_order": "ferromagnetic", "kind_of_order_is_decided_in_this_method": false}, "notes_on_the_results": {"notes": ["By itself the majority spin has a gap of 0.31 eV, and the minority spin one of 2.42.", "The band edges were sought over the whole zone, but the least direct gap wasn't.", "HSE06's state is the lowest that the DFT code found in a search among other orbitals, spin states and valences, in the ground state's cell and magnetic order.", "It lies 5.1 meV per atom below the state that HSE06 reaches without a search, which has no gap.", "Atoms of Cr whose moments are alike in size in r²SCAN+U, at about 0.43 μB, have from 0.05 to 0.77 μB in it.", "Its electrons have less symmetry than the structure, which wasn't relaxed in that state.", "A distortion would probably widen the gap.", "The search can miss a lower state, and doesn't try orders of the charges or orbitals that need a larger cell.", "The gap is from a k-mesh of 75 points, and changes by under 1% on one of 196.", "The remaining notes are on the crystal's structure and ground state.", "The magnetic order is undecided, since the lowest states are too close to rank with confidence.", "In its magnetic order, a distortion shifts atoms by up to 0.04 Å, which is averaged out in the structure that is given.", "The ground state's Fermi level lies about 0.3 eV above a gap of about 2.1 eV, with 1 electron between them for every 12 atoms.", "The crystal comes out as a metal with its U, which suits insulators: a U favours moments, and an order of charges or orbitals that would open a gap can be missed."]}, "run_times": {"this_property": ["HSE06 single point (12 atoms, 75 k-points, spin-polarised): 4.0 min on 16 vCPUs (Intel Xeon).", "HSE06 search for a lower state of the electrons (12 atoms, 75 k-points, spin-polarised): 32 min on 16 vCPUs (Intel Xeon).", "HSE06 single point with a search for the band edges (12 atoms, 75 k-points, spin-polarised): 3.0 min on 16 vCPUs (Intel Xeon).", "HSE06 single point with a search for the band edges, on a denser k-mesh (12 atoms, 196 k-points, spin-polarised): 6.5 min on 16 vCPUs (Intel Xeon).", "Together these used 12 vCPU-hours."]}}